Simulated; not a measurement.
{"formula": "EuB2S4", "space_group": "P2_1/c", "property": "relaxed structure and formation energy", "method": {"name": "r²SCAN", "program": "dft", "known_error": "On compounds other than oxides and halides in our tests, it missed measured formation enthalpies by 0.06 eV per atom and volumes by 1.6% on average. Its competing phases and elements may have used one too. Put on one zero, their energies agreed within 0.13 meV per atom in nine of ten, but about one magnetic run in fifty ended in another state."}, "notes": ["A learned potential took the relaxation's first steps, and DFT finished it. No distortion of lower symmetry was looked for, except any that an order of spins or orbitals brings, so the crystal may be unstable against one.", "The hull is built from a list of measured and predicted phases of these elements, in the same method. Most of those were relaxed by a learned potential and then loosely by DFT, which in a few left the potential's cell as it was.", "A label such as B1 counts that element's sites, in the structure's order.", "r²SCAN can make the volume of a compound of divalent Eu 5% too small.", "r²SCAN can choose the wrong magnetic order, or give one to a crystal that really has none."], "values": {"formation_energy_eV_per_atom": -1.075, "energy_above_hull_meV_per_atom": 0, "cohesive_energy_eV_per_atom": 4.84, "band_gap_eV": 1.0, "gap_is_direct": false, "least_direct_gap_eV": 1.02, "density_g_per_cm3": 3.86, "volume_Å3_per_atom": 18.56, "magnetic_order": "ferromagnetic", "kind_of_order_is_decided_in_this_method": true, "net_moment_μB_per_formula_unit": 7.0, "dimensions_of_bonding": 3, "is_polar": false, "nearest_neighbours_Å": {"B–S": 1.88, "Eu–S": 2.93}, "neighbours": {"Eu": "9 S at 2.93 to 3.54 Å [2 more S at 4.25 to 4.31 Å]", "B1 and B2": "4 S at 1.88 to 1.97 Å", "S1 and S3": "2 B at 1.91 to 1.94 Å (106 to 107° apart) and 2 Eu at 2.93 to 3.07 Å", "S2": "2 B at 1.97 Å (83° apart) and 3 Eu (1 at 3.14, 1 at 3.20 and 1 at 3.54 Å)", "S4": "2 B at 1.88 and 1.91 Å (110° apart) and 2 Eu at 3.00 and 3.43 Å"}, "shortest_distances_of_other_pairs_Å": {"Eu–B": 3.67}, "lowest_mixture_of_other_formulas": [{"formula": "Eu3B2S6", "space_group": "C2/c", "share_of_atoms": 0.524, "formation_energy_eV_per_atom": -1.584, "structure_is_by_analogy": true}, {"formula": "B2S3", "space_group": "Cm", "share_of_atoms": 0.476, "formation_energy_eV_per_atom": -0.5, "structure_is_from": "our own calculations"}], "energy_above_that_mixture_meV_per_atom": -7}, "measured": ["Measured at an unlisted temperature: a = 6.433 Å, b = 14.099 Å, c = 6.073 Å and β = 110.56° (Döch et al., Zeitschrift für anorganische und allgemeine Chemie, 2004; COD 1510678). The relaxed volume is 0.8% larger. In the measured cell, the relaxed fractional coordinates put every atom within 0.05 Å of its measured place.", "Measured: volume 18.42 Å³/atom (diffraction)."], "structure": {"cell": {"a": 6.427, "b": 14.094, "c": 6.101, "beta": 109.85}, "sites": [["Eu", "4e", 0.189, 0.1032, 0.3007], ["B", "4e", 0.2697, 0.7273, 0.8247], ["B", "4e", 0.4671, 0.5836, 0.5729], ["S", "4e", 0.0821, 0.7395, 0.0106], ["S", "4e", 0.2629, 0.0067, 0.8584], ["S", "4e", 0.3728, 0.5984, 0.8365], ["S", "4e", 0.4696, 0.1963, 0.0566]], "relaxed_in": "r²SCAN", "before_relaxation": {"source": "a measured one from the Crystallography Open Database", "space_group": "P2_1/c", "cell": {"a": 6.433, "b": 14.099, "c": 6.073, "beta": 110.56}, "sites": [["Eu", "4e", 0.1891, 0.1031, 0.3037], ["B", "4e", 0.2682, 0.7278, 0.8194], ["B", "4e", 0.4652, 0.5841, 0.5696], ["S", "4e", 0.0798, 0.7381, 0.0034], ["S", "4e", 0.2638, 0.0073, 0.8508], ["S", "4e", 0.367, 0.5986, 0.8294], ["S", "4e", 0.4704, 0.1968, 0.0586]]}}, "notes_on_the_results": {"notes": ["The formation energy is relative to distorted bcc Eu (antiferromagnetic in r²SCAN), α-rhombohedral B and orthorhombic S₈.", "Another structure of this formula, one built by analogy with a form of BaB₂S₄, in space group Cc, lies 16 meV per atom above the crystal.", "The relaxed crystal is itself among the listed phases, one from the Materials Project, and the Materials Project or the COD lists a sample in its space group.", "The band gap is indirect, from a point near k = (0.08, 0, 0.42) to Γ. Both edges of the gap belong to the majority spin. The least direct gap within one spin lies at Γ. r²SCAN puts europium's filled 4f states too high, so the real gap may be much wider than r²SCAN's. Here k is in the reciprocal axes of the conventional cell."]}, "run_times": {"relaxation_and_ground_state": ["The learned potential PET-OMat, first guess at the structure, which DFT may not use (28 atoms): 12 s on 4 vCPUs (AMD EPYC).", "r²SCAN single point, 23 runs (spin-polarised): from 9 s (28 atoms, 20 k-points, light settings) to 2.4 min (112 atoms, 24 k-points) on 16 vCPUs (AMD EPYC), summing to 9.8 min.", "r²SCAN relaxation (28 atoms, 40 k-points, spin-polarised, 6 steps): 39 s on 16 vCPUs (AMD EPYC).", "r²SCAN single point with band energies, 2 runs (28 atoms, 96 k-points, spin-polarised): 47 s (bands at 21 k-points) and 53 s (bands at 55 k-points) on 16 vCPUs (AMD EPYC).", "Together these used 3.2 vCPU-hours."]}}